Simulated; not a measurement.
{"formula": "TbCu2In", "space_group": "Fm-3m", "property": "optical response and colour of a metal", "method": {"name": "r²SCAN", "program": "our DFT code", "known_error": "In our tests on 21 metals, its reflectance near 633 nm missed the measured one by 4 percentage points in the median, but by 19 to 28 in copper, TiN and AuAl₂, and in an earlier test by 38 in VN."}, "notes": ["The spectrum is that of independent particles, without local fields or spin–orbit coupling. The free electrons' damping isn't calculated, but taken as 0.1 eV. The transitions between bands are smeared by 0.1 eV, and their lifetimes, which would smooth peaks and dips, are left out.", "A reflectance is a flat surface's at normal incidence, and the colour is that of its mirror reflection in daylight. They and ε are means over polarisations. The film is free-standing and has that mean ε, and the sunlight is AM1.5G. The sphere is far smaller than the wavelength, and a value for a range is a mean over photon energy. The dip is the lowest clear local minimum from 390 to 750 nm, and its place is only rough.", "r²SCAN puts the filled d bands of Cu too high, so any transitions from them begin too low, in a true metal by some tenths of an eV. The 4f electrons of Tb are held in the core, so every transition from or to them is missing.", "The lowest plasmon is taken as the first energy at which ε₁ rises through zero with an ε₂ under 2, or under 5 if that zero is sharp. The strongest peak of energy loss can lie far higher. Over 8 eV ε₁ often grazes zero, so the plasmon can be many eV wide, and another zero could have counted. Its energy hasn't been tested against measurement.", "The remaining notes are on the crystal's structure and ground state.", "Tb is calculated as trivalent, with its 4f electrons held in the core, so their moment and levels are left out. Its PAW file is pslibrary's, regenerated with an added f projector that was set by agreement with VASP."], "structure": {"cell": {"a": 6.593}, "sites": [["Tb", "4a", 0, 0, 0], ["Cu", "8c", 0.25, 0.25, 0.25], ["In", "4b", 0.5, 0.5, 0.5]], "relaxed_in": "r²SCAN", "starting_structure": "a measured one from the Crystallography Open Database"}, "values": {"unscreened_plasma_energy_of_free_electrons_eV": 4.94, "lowest_plasmon_eV": 13.34, "interband_onset_eV": null, "reflectance_percent": {"450 nm": 42, "550 nm": 52, "633 nm": 46, "650 nm": 46}, "permittivity_at_633_nm": {"ε1": 3.4, "ε2": 15}, "dip_in_reflectance": {"wavelength_nm": 440, "reflectance_percent": 42}, "interband_ε2": {"0.5 eV": 16, "0.75 eV": 24, "1 eV": 27, "1.25 eV": 22, "1.5 eV": 18, "2 eV": 16, "3 eV": 13, "5 eV": 9.3}, "colour_CIELAB": {"L*": 76, "a*": -7, "b*": 6, "C*": 9}, "sunlight_absorbed_by_an_opaque_piece_percent": 45, "daylight_through_a_10_nm_film_percent": 26, "absorption_of_a_small_sphere_in_water_um2_per_um3": {"400 to 700 nm": 17, "700 to 1350 nm": 6.9}, "mean_interband_ε2_from_800_to_2500_nm": 22}, "ground_state": {"method": "r²SCAN", "program": "our DFT code", "energy_above_hull_meV_per_atom": 29, "magnetic_order_without_4f_moments": "none"}, "notes_on_the_results": {"notes": ["The mean ε₁ first rises through zero at 1.74 eV, but with an ε₂ of 16 that is too damped to count as a plasmon. The lowest zero that is sharp, or has little loss, is the plasmon at 13.34 eV.", "Up to 8 eV, the mean ε₂ of the transitions between bands has local peaks of 28 at 0.9 eV and 18 at 2.2 eV. It is already over 1 at 0.3 eV, the lowest energy that is looked at, so no onset is given. A clear window, in which it stays under 1 just above the plasmon, is looked for only where the plasmon lies under 5 eV.", "The absorption of a small sphere of it in water has no strong, clear peak between 0.5 and 5 eV, but rises to 57 μm² per μm³ by 5 eV. The sphere's plasmon needs ε₁ near −3.5 and a small ε₂."]}, "run_times": {"this_property": ["Our DFT code, r²SCAN single point with independent-particle optics (4 atoms, 1,024 k-points, 27 empty bands): 1.9 min on 4 vCPUs (AMD EPYC)."]}}